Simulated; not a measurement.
{"formula": "Y4RuPd3", "space_group": "P4/mmm", "property": "relaxed structure and formation energy", "method": {"name": "r²SCAN", "program": "dft", "known_error": "On alloys and other crystals with few anions or none in our tests, it missed measured formation enthalpies by 0.05 eV per atom and volumes by 1.5% on average. Its competing phases and elements may have used any of our builds. Put on one zero, their energies agreed within 0.13 meV per atom in nine of ten, but about one magnetic run in fifty ended in another state."}, "notes": ["A learned potential took the relaxation's first steps, and DFT finished it. No distortion of lower symmetry was looked for, except any that an order of spins or orbitals brings, so the crystal may be unstable against one.", "The hull is built from a list of measured and predicted phases of these elements, in the same method. Most of those were relaxed by a learned potential and then loosely by DFT, which in a few left the potential's cell as it was.", "In our tests the cohesive energies of 22 transition metals missed by 0.4 eV per atom on average, and a compound carries its elements' errors in proportion.", "The states at the Fermi level are averaged over about 0.1 eV.", "A label such as Y1 counts that element's sites, in the structure's order.", "The formation energy is relative to hcp Y (ferromagnetic in r²SCAN, unlike the real metal; the moments lower that metal by about 40 meV per Y atom), hcp Ru and fcc Pd (ferromagnetic in r²SCAN, unlike the real metal; the moments lower that metal by about 10 meV per Pd atom).", "Our list of phases has no other structure of this formula, so none was compared."], "values": {"formation_energy_eV_per_atom": -0.778, "energy_above_hull_meV_per_atom": 15, "cohesive_energy_eV_per_atom": 5.16, "band_gap_eV": 0.0, "states_at_fermi_level_per_eV_per_atom": 0.43, "unenhanced_sommerfeld_coefficient_mJ_per_K2_per_mol_of_atoms": 1.01, "density_g_per_cm3": 7.71, "volume_Å3_per_atom": 20.89, "magnetic_order": "none", "dimensions_of_bonding": 3, "is_polar": false, "nearest_neighbours_Å": {"Y–Ru": 2.95, "Y–Pd": 3.0}, "neighbours": {"Y1": "4 Ru at 2.95 Å, 4 Pd at 3.06 Å and 6 Y (1 at 3.31, 4 at 3.45 and 1 at 3.59 Å)", "Y2": "8 Pd (4 at 3.00 and 4 at 3.02 Å) and 6 Y (4 at 3.45, 1 at 3.55 and 1 at 3.59 Å)", "Ru": "8 Y at 2.95 Å, 4 Ru at 3.45 Å and 2 Pd at 3.50 Å", "Pd1": "8 Y at 3.02 Å and 6 Pd (4 at 3.45 and 2 at 3.53 Å)", "Pd2": "8 Y (4 at 3.00 and 4 at 3.06 Å), 5 Pd (4 at 3.45 and 1 at 3.53 Å) and 1 Ru at 3.50 Å"}, "lowest_mixture_of_other_formulas": [{"formula": "YPd", "space_group": "Cmcm", "share_of_atoms": 0.5, "formation_energy_eV_per_atom": -0.921, "structure_is_from": "the Materials Project"}, {"formula": "Y2RuPd", "space_group": "P4/mmm", "share_of_atoms": 0.5, "formation_energy_eV_per_atom": -0.666, "structure_is_from": "OQMD"}], "energy_above_that_mixture_meV_per_atom": 15}, "structure": {"cell": {"a": 3.449, "c": 14.05}, "sites": [["Y", "2g", 0, 0, 0.1178], ["Y", "2g", 0, 0, 0.3735], ["Ru", "1c", 0.5, 0.5, 0], ["Pd", "1d", 0.5, 0.5, 0.5], ["Pd", "2h", 0.5, 0.5, 0.2488]], "relaxed_in": "r²SCAN", "before_relaxation": {"source": "a calculated one from the Alexandria database", "space_group": "P4/mmm", "cell": {"a": 3.466, "c": 14.138}, "sites": [["Y", "2g", 0, 0, 0.1179], ["Y", "2g", 0, 0, 0.3731], ["Ru", "1c", 0.5, 0.5, 0], ["Pd", "1d", 0.5, 0.5, 0.5], ["Pd", "2h", 0.5, 0.5, 0.2489]]}}, "notes_on_the_results": {"notes": ["No lower state came from starting with parallel spins."]}, "run_times": {"relaxation_and_ground_state": ["The learned potential PET-MAD, first guess at the structure, which DFT may not use (8 atoms): 12 s on 4 vCPUs (AMD EPYC).", "r²SCAN single point, 5 runs (8 atoms): from 5 s (196 k-points, light settings) to 17 s (512 k-points) on 4 vCPUs (AMD EPYC), summing to 61 s.", "r²SCAN relaxation (8 atoms, 256 k-points, 4 steps): 17 s on 4 vCPUs (AMD EPYC).", "r²SCAN single point with band energies (8 atoms, 256 k-points, bands at 141 k-points): 19 s on 4 vCPUs (AMD EPYC).", "Together these used 7.3 vCPU-minutes."]}}